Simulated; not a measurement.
{"formula": "Li2PtO3", "space_group": "C2/m", "property": "lattice thermal conductivity", "of": {"temperature_K": 600}, "method": {"name": "the phonons' Boltzmann equation with three-phonon, four-phonon and isotope scattering, and wave-like tunnelling between branches, on forces from r²SCAN", "program": "The DFT code, phono3py 4.13 and FourPhonon 1.3, with our own scripts for the force constants", "known_error": "In our tests near 300 K, some in PBEsol, crystals that were too anharmonic for this method or had imaginary modes came out at 0.3 to 4 times the measured value."}, "notes": ["The crystal is taken as perfectly ordered, and any mixing of its elements on one kind of site, as in a solid solution, would usually lower the conductivity, and greatly if their masses differ widely.", "An element's sites are numbered in the order in which the structure lists them.", "Wavevectors q are in the reciprocal axes of the conventional cell.", "The values leave out spin–orbit coupling.", "The remaining notes are on the crystal's structure and ground state.", "In our tests on compounds of Rh, Ir, Pd, Pt or Au with oxygen or a halogen, the gap in r²SCAN was typically 30 to 50% narrower than HSE06's, which may itself be too wide."], "caution": "Some of these results are doubtful; see the notes after them.", "values": {"conductivity_W_per_m_K": null}, "structure": {"cell": {"a": 5.195, "b": 8.986, "c": 5.071, "beta": 110}, "sites": [["Li", "2a", 0, 0, 0], ["Li", "2d", 0, 0.5, 0.5], ["Li", "4g", 0, 0.3372, 0], ["Pt", "4h", 0, 0.1667, 0.5], ["O", "4i", 0.2319, 0, 0.7357], ["O", "8j", 0.249, 0.1735, 0.2668]], "relaxed_in": "r²SCAN", "starting_structure": "a calculated one from the Open Quantum Materials Database"}, "ground_state": {"method": "r²SCAN", "program": "dft", "energy_above_hull_meV_per_atom": 0, "magnetic_order": "none"}, "notes_on_the_results": {"notes": ["The conductivity isn't settled, since at 600 K the calculated widths of its phonons are on average 15.3% of their frequencies, counting none as over 100%, and we trust this perturbation theory only up to 8%. Without four-phonon scattering, whose calculated rates are unsure once they are so high, the mean width would be 5.0%. The fitted force constants give no imaginary phonon.", "The solution itself came to 2.21 W/(m K), as a mean over directions. That and the figures below may be far off, and count as no values. In our tests, crystals that were too anharmonic mostly came out at 0.4 to 0.9 times their measured conductivities, but CuI at 4 times. The force constants were fitted to the forces in 118 randomly displaced supercells, with Born charges found by perturbation theory with r²SCAN.", "By direction, the solution came to 2.60 W/(m K) along a, 2.48 along b and 1.68 along c, and its principal values are 1.54, 2.48 and 2.60. The lowest lies 2° from the normal to a and b.", "The heat capacity is 4.15 MJ/(m³ K). In displacements as large as classical thermal motion's, the cubic forces are 22% of the harmonic ones. The strongest bonds set that figure, which says little of a loosely held atom. Over all the modes, most of which carry little heat, the phonons' widths are on average 15.3% of their frequencies, and would be 5.0% without four-phonon scattering. Four-phonon collisions make 29% of the scattering of those that carry the heat.", "Half of the heat is carried by phonons below 62 cm⁻¹, and nine tenths below 295, in a spectrum that reaches 663. Half is carried by free paths of over 8.6 nm, in modes that hold 0.61% of the heat capacity. Half is carried by phonons that are faster than 2.9 km/s, and half by those that live longer than 2.6 ps. These medians follow whichever modes still carry the heat, so more scattering can raise them.", "By frequency, in steps of 100 cm⁻¹ from zero, the shares of the heat are 75, 11, 4, 2, 1 and 5%, with 2% above 600. By branch, counted from the lowest at each wavevector, the first 6 carry 14, 42, 25, 3, 1 and 1%, and the other 30 together 13%.", "These are the 8 modes with the largest shares of the heat on this mesh of 810 wavevectors, each with its number of equivalent wavevectors, its frequency, speed and lifetime, and their joint share: branch 2 at q = (0, 1/5, 0), ×2, 22 cm⁻¹, 3.0 km/s, 51 ps, 4.9%; branch 3 at q = (1/9, 0, 0), ×2, 42 cm⁻¹, 5.4 km/s, 12 ps, 3.8%; branch 2 at q = (1/9, 0, −1/9), ×2, 28 cm⁻¹, 3.1 km/s, 32 ps, 3.2%; branch 2 at q = (0, 1/5, 1/9), ×4, 32 cm⁻¹, 3.0 km/s, 16 ps, 2.7%; branch 2 at q = (1/9, 1/5, 0), ×4, 33 cm⁻¹, 3.0 km/s, 14 ps, 2.5%; branch 1 at q = (1/9, 0, −1/9), ×2, 26 cm⁻¹, 3.0 km/s, 25 ps, 2.4%; branch 3 at q = (0, 0, 1/9), ×2, 36 cm⁻¹, 4.5 km/s, 11 ps, 2.4%; branch 3 at q = (1/9, 1/5, −1/9), ×4, 60 cm⁻¹, 5.1 km/s, 4.1 ps, 1.9%. The modes nearest Γ also stand for the longer waves that the mesh misses, so their shares, and those of the lowest frequencies, depend on the mesh. The four-phonon rates are sampled at random, so the lifetime and share of a mode that is scattered mostly that way can be far off.", "It would be 43% higher without four-phonon scattering, the same with one isotope of each element, and the same by relaxation times, which treat every collision as resisting the flow. Tunnelling between modes gives 29% of it, or 0.63 W/(m K), which is left out of the shares of the heat above. Our own correction for the longest sound waves, which phono3py's mesh samples poorly, gives 10% of the conductivity. In grains of 100 nm, whose walls scatter every phonon, it is 1.93 W/(m K), or 87% as much. That includes 0.63 W/(m K) of tunnelling, which was calculated again with the walls' scattering added to the modes' widths. Of the heat in those grains, tunnelling aside, half is carried below 73 cm⁻¹ and nine tenths below 410, and the lowest three branches carry 77%. With tunnelling, the conductivity within such a grain is 2.29 W/(m K) along a, 2.17 along b and 1.44 along c. Tunnelling isn't calculated again for the mean values without four-phonon scattering and with one isotope of each element, but is held at 0.63 W/(m K).", "By the fitted force constants, the lowest optical mode at Γ is 154 cm⁻¹, moving the atoms mostly along a, with 95% of its kinetic energy on Li (58% on Li3 and 36% on Li1); and the lowest mode of the waves that double the cell, at q = (0, 0, 1/2), is 57 cm⁻¹, moving the atoms mostly along b, with 81% of its kinetic energy on Pt and 18% on O (12% on O2). A mode can be low because its atoms are heavy, so these shares needn't show which atom is held most loosely.", "At 600 K its phonons are strongly damped. Heat then also shifts their frequencies, which is left out, and can change the value by a third or more. This cell is nearly made up of copies of a smaller one, whose branches it folds together, so tunnelling's share isn't settled. In our test, on structures that a learned potential relaxed and with its forces, practically pure MgO, Si and AlN in cells of 16 to 64 atoms got 11 to 25% less conductivity than in their own cells, and up to 22% of it counted as tunnelling, against under 1%.", "A separate calculation of its harmonic spectrum, by frozen waves, found no imaginary mode at its own wavevectors."]}, "run_times": {"this_property": ["Drawing of randomly displaced supercells: 2 s on 4 vCPUs (AMD EPYC).", "r²SCAN single point, 34 runs (60 atoms): from 7 s (9 k-points) to 14 s (16 k-points) on 16 vCPUs (AMD EPYC), summing to 5.8 min.", "r²SCAN single point, 88 runs: from 9 s (36 atoms, 2×2×2 k-mesh) to 23 s (48 atoms, 12 k-points) on 4 vCPUs (AMD EPYC), summing to 24 min.", "r²SCAN DFPT permittivity and Born charges with their ground state (12 atoms, 135 k-points, further k-points of its own for the field's response): 8 s on 16 vCPUs (AMD EPYC).", "phono3py and FourPhonon, phonon Boltzmann transport with three-phonon scattering and randomly sampled four-phonon processes, after a fit of force constants to given forces (12 atoms, 810 three-phonon q-points): 5.7 min on 16 vCPUs (AMD EPYC).", "Together these used 4.7 vCPU-hours."]}}